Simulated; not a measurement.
{"formula": "Fe3RhIr", "space_group": "Cmcm", "property": "band gap", "method": {"name": "HSE06, without phonons or spin–orbit coupling", "program": "dft", "known_error": "In our tests HSE06 closed several narrow gaps, of up to 0.3 eV, and an optical one of 0.75 eV. A zero can also be false where the real crystal has a lower symmetry."}, "notes": ["The remaining notes are on the crystal's structure and ground state.", "r²SCAN puts the magnetic metals Cr, Fe and Co too low in energy beside many of their compounds, so one that has been made can seem unstable, most of all where that element is among its competing phases.", "The magnetic orders were compared without spin–orbit coupling, which is strong on Rh and Ir, and can change which is lowest.", "r²SCAN can give a metal moments that are too large, or that the real one lacks, and can choose the wrong order."], "structure": {"cell": {"a": 4.184, "b": 15.06, "c": 4.183}, "sites": [["Fe", "4c", 0, 0.0466, 0.25], ["Fe", "4c", 0, 0.25, 0.25], ["Fe", "4c", 0, 0.4532, 0.25], ["Rh", "4c", 0, 0.649, 0.25], ["Ir", "4c", 0, 0.8515, 0.25]], "relaxed_in": "r²SCAN", "starting_structure": "a calculated one from the Alexandria database"}, "values": {"band_gap_eV": 0.0}, "ground_state": {"method": "r²SCAN", "program": "dft", "energy_above_hull_meV_per_atom": 19, "band_gap_eV": 0.0, "band_gap_with_spin_orbit_eV": 0.0, "magnetic_order": "ferromagnetic"}, "notes_on_the_results": {"notes": ["Neither spin has a gap at the Fermi level in HSE06.", "The remaining notes are on the crystal's structure and ground state.", "The crystal's relaxation began in space group P2_1/m with 10 atoms in the primitive cell, and ended within 0.03 Å of the higher symmetry of space group Cmcm."]}, "run_times": {"this_property": ["HSE06 single point with band energies (10 atoms, 150 k-points, bands at 18 k-points, spin-polarised): 1.9 min on 16 vCPUs (AMD EPYC).", "HSE06 single point (10 atoms, 150 k-points, spin-polarised): 99 s on 16 vCPUs (AMD EPYC).", "Together these used 56 vCPU-minutes."]}}